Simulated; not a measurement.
{"material": "amorphous Mg₀.₆Si₀.₄O₁.₀₂N₀.₂₅ on GaN", "family": "amorphous insulators on GaN and silicon carbide", "design": {"channel": "GaN", "host": "Mg", "guest": "Si", "share": 0.4, "nitrogen": 0.2}, "what": "one periodic stack of amorphous Mg₀.₆Si₀.₄O₁.₀₂N₀.₂₅ and GaN(0001), with two interfaces", "formula": "Ga120Mg36H18N138O66Si24", "method": "Quenched from the melt with the learned potential PET-MAD, and partly relaxed in r²SCAN with the channel's inner planes held. The barriers use this stack's line-up, HSE06 edges for the channel, and dielectric-dependent PBE0 edges for the vibrating glass. The channel is two mirrored halves, whose backs are capped with hydrogen and face each other across a gap.", "check_against_measurements": {"summary": "Barriers for holes were compared with 18 photoemission values from three groups, mostly of simple oxides on GaN. A change of insulator within one group's values was 0.63 eV off, against 1.03 eV for predicting no change, but among the metal oxides alone it was hardly better than predicting no change. Barriers for electrons failed the same check (1.6 eV off, no better than no change), and oxynitrides, the interface's own dipole and the other properties are unchecked.", "properties": {"barrier for holes": {"bar": "missed, with an error in a change of 0.63 eV, where 0.5 was allowed and predicting no change gives 1.03", "least_change_taken_as_resolved": "0.65 eV"}}, "failed": {"barrier for electrons": "an error in a change of 1.63 eV, against a bar of 0.50 and 1.60 for predicting no change"}}, "known_limit": "Against 12 measured cases on GaN and SiC, ten of this method's conduction edges were within about 0.8 eV, as often high as low. MgO's was about 3 eV too low, and that of an oxide of Al and Ti 1.5 eV too high. So a change in the barrier for electrons between insulators was no better than predicting none.", "caveats": ["By our own rule, a cell is partly crystallised if its cations' strongest Bragg peak is over half a perfect crystal's. Glassy ones have 0.15 to 0.4 of it, and some lie between.", "The hybrid's gaps of these glasses can miss those of real films by about 2 eV either way. Silica's is 9.9 eV against a measured 8.9 (Afanas'ev and Stesmans, 2000), and MgO's barriers on GaN are 2.3 eV for holes and 0.1 for electrons, against a measured 1.2 and 2.8 (Supardan and colleagues, 2019)."], "why_null": "On GaN, this method put the conduction edge about 3 eV too low for MgO, and 1.5 eV too high for an oxide of Al and Ti, so it gives no barrier for electrons for insulators like those.", "against_photoemission": "This very pair wasn't compared. In the check's MgO on GaN, the insulator's conduction edge over the channel's valence edge is 2.91 eV below one group's measured value, and the barrier for holes is 1.12 eV above one group's measured value. Nitrogen moves the valence edge, and this design may miss by another amount.", "quench_ps": 13.8, "partly_crystallised": false, "strongest_bragg_peak_of_the_cations": 0.204, "barriers_ev": {"electrons": null, "holes": 0.153}, "r2scan_gap_at_one_k_point_ev": 1.071, "largest_force_left_ev_angstrom": 0.112, "structure_from_learned_potential": {"lattice_angstrom": [[9.567, 5.524, 0.0], [-9.567, 5.524, 0.0], [0.0, 0.0, 47.866]], "sites_fractional": [["Ga", 0.0047, 0.501, 0.5792], ["Ga", 0.1657, 0.8368, 0.5887], ["Ga", 0.0013, 0.9974, 0.5861], ["Ga", 0.1773, 0.3343, 0.5884], ["Ga", 0.3405, 0.6673, 0.5858], ["Ga", 0.3345, 0.1669, 0.5889], ["Ga", 0.5003, 0.4954, 0.5854], ["Ga", 0.669, 0.839, 0.5857], ["Ga", 0.5028, 0.0048, 0.5828], ["Ga", 0.668, 0.3332, 0.5833], ["Ga", 0.8355, 0.6687, 0.5856], ["Ga", 0.8413, 0.1702, 0.5875], ["N", 0.1723, 0.6706, 0.574], ["N", 0.3319, 0.0004, 0.5731], ["N", 0.1689, 0.1635, 0.5732], ["N", 0.338, 0.5024, 0.5723], ["N", 0.5015, 0.8364, 0.5717], ["N", 0.499, 0.33, 0.5716], ["N", 0.6672, 0.6676, 0.5739], ["N", 0.8368, 0.0022, 0.5729], ["N", 0.6748, 0.1685, 0.5719], ["N", 0.8368, 0.502, 0.5726], ["N", 0.0008, 0.8304, 0.5719], ["N", 0.0085, 0.3354, 0.5733], ["Ga", 0.1696, 0.6699, 0.5317], ["Ga", 0.3321, 0.0008, 0.5322], ["Ga", 0.1675, 0.166, 0.5326], ["Ga", 0.3334, 0.4997, 0.5319], ["Ga", 0.5003, 0.8336, 0.5313], ["Ga", 0.4981, 0.3319, 0.5315], ["Ga", 0.6663, 0.6667, 0.5322], ["Ga", 0.8342, 0.0003, 0.5321], ["Ga", 0.6684, 0.1666, 0.5314], ["Ga", 0.8326, 0.5006, 0.5309], ["Ga", 0.0007, 0.8336, 0.5318], ["Ga", 0.0013, 0.3312, 0.5316], ["N", 0.0, 0.5, 0.5185], ["N", 0.1667, 0.8333, 0.5185], ["N", 0.0, 0.0, 0.5185], ["N", 0.1667, 0.3333, 0.5185], ["N", 0.3333, 0.6667, 0.5185], ["N", 0.3333, 0.1667, 0.5185], ["N", 0.5, 0.5, 0.5185], ["N", 0.6667, 0.8333, 0.5185], ["N", 0.5, 0.0, 0.5185], ["N", 0.6667, 0.3333, 0.5185], ["N", 0.8333, 0.6667, 0.5185], ["N", 0.8333, 0.1667, 0.5185], ["Ga", 0.0, 0.5, 0.4777], ["Ga", 0.1667, 0.8333, 0.4777], ["Ga", 0.0, 0.0, 0.4777], ["Ga", 0.1667, 0.3333, 0.4777], ["Ga", 0.3333, 0.6667, 0.4777], ["Ga", 0.3333, 0.1667, 0.4777], ["Ga", 0.5, 0.5, 0.4777], ["Ga", 0.6667, 0.8333, 0.4777], ["Ga", 0.5, 0.0, 0.4777], ["Ga", 0.6667, 0.3333, 0.4777], ["Ga", 0.8333, 0.6667, 0.4777], ["Ga", 0.8333, 0.1667, 0.4777], ["N", 0.1667, 0.6667, 0.4643], ["N", 0.3333, 1.0, 0.4643], ["N", 0.1667, 0.1667, 0.4643], ["N", 0.3333, 0.5, 0.4643], ["N", 0.5, 0.8333, 0.4643], ["N", 0.5, 0.3333, 0.4643], ["N", 0.6667, 0.6667, 0.4643], ["N", 0.8333, 1.0, 0.4643], ["N", 0.6667, 0.1667, 0.4643], ["N", 0.8333, 0.5, 0.4643], ["N", 0.0, 0.8333, 0.4643], ["N", 1.0, 0.3333, 0.4643], ["Ga", 0.1667, 0.6667, 0.4234], ["Ga", 0.3333, 1.0, 0.4234], ["Ga", 0.1667, 0.1667, 0.4234], ["Ga", 0.3333, 0.5, 0.4234], ["Ga", 0.5, 0.8333, 0.4234], ["Ga", 0.5, 0.3333, 0.4234], ["Ga", 0.6667, 0.6667, 0.4234], ["Ga", 0.8333, 1.0, 0.4234], ["Ga", 0.6667, 0.1667, 0.4234], ["Ga", 0.8333, 0.5, 0.4234], ["Ga", 0.0, 0.8333, 0.4234], ["Ga", 1.0, 0.3333, 0.4234], ["N", 0.0, 0.5, 0.41], ["N", 0.1667, 0.8333, 0.41], ["N", 0.0, 0.0, 0.41], ["N", 0.1667, 0.3333, 0.41], ["N", 0.3333, 0.6667, 0.41], ["N", 0.3333, 0.1667, 0.41], ["N", 0.5, 0.5, 0.41], ["N", 0.6667, 0.8333, 0.41], ["N", 0.5, 0.0, 0.41], ["N", 0.6667, 0.3333, 0.41], ["N", 0.8333, 0.6667, 0.41], ["N", 0.8333, 0.1667, 0.41], ["Ga", 0.0, 0.5, 0.3691], ["Ga", 0.1667, 0.8333, 0.3691], ["Ga", 0.0, 0.0, 0.3691], ["Ga", 0.1667, 0.3333, 0.3691], ["Ga", 0.3333, 0.6667, 0.3691], ["Ga", 0.3333, 0.1667, 0.3691], ["Ga", 0.5, 0.5, 0.3691], ["Ga", 0.6667, 0.8333, 0.3691], ["Ga", 0.5, 0.0, 0.3691], ["Ga", 0.6667, 0.3333, 0.3691], ["Ga", 0.8333, 0.6667, 0.3691], ["Ga", 0.8333, 0.1667, 0.3691], ["N", 0.1667, 0.6667, 0.3558], ["N", 0.3333, 1.0, 0.3558], ["N", 0.1667, 0.1667, 0.3558], ["N", 0.3333, 0.5, 0.3558], ["N", 0.5, 0.8333, 0.3558], ["N", 0.5, 0.3333, 0.3558], ["N", 0.6667, 0.6667, 0.3558], ["N", 0.8333, 1.0, 0.3558], ["N", 0.6667, 0.1667, 0.3558], ["N", 0.8333, 0.5, 0.3558], ["N", 0.0, 0.8333, 0.3558], ["N", 1.0, 0.3333, 0.3558], ["H", 0.3333, 1.0, 0.3345], ["H", 0.1667, 0.1667, 0.3345], ["H", 0.3333, 0.5, 0.3345], ["H", 0.5, 0.8333, 0.3345], ["H", 0.6667, 0.6667, 0.3345], ["H", 0.6667, 0.1667, 0.3345], ["H", 0.8333, 0.5, 0.3345], ["H", 0.0, 0.8333, 0.3345], ["H", 1.0, 0.3333, 0.3345], ["Ga", 0.0046, 0.5015, 0.0041], ["Ga", 0.168, 0.8389, 0.9986], ["Ga", 0.0106, 0.0085, 0.0026], ["Ga", 0.1723, 0.3329, 0.9999], ["Ga", 0.3389, 0.6709, 0.0016], ["Ga", 0.3408, 0.1742, 0.9975], ["Ga", 0.5084, 0.5055, 0.9989], ["Ga", 0.6805, 0.8417, 0.0006], ["Ga", 0.4983, 0.999, 0.9976], ["Ga", 0.6676, 0.3338, 0.0005], ["Ga", 0.8406, 0.6604, 0.9986], ["Ga", 0.8369, 0.1694, 0.0037], ["N", 0.172, 0.6735, 0.013], ["N", 0.335, 0.001, 0.0124], ["N", 0.1761, 0.1724, 0.0147], ["N", 0.3393, 0.5033, 0.0126], ["N", 0.5092, 0.8376, 0.0125], ["N", 0.506, 0.3405, 0.0137], ["N", 0.6771, 0.6714, 0.0117], ["N", 0.8407, 0.0048, 0.0152], ["N", 0.6652, 0.164, 0.0132], ["N", 0.8358, 0.499, 0.0151], ["N", 0.0002, 0.8333, 0.0124], ["N", 0.0064, 0.3342, 0.0145], ["Ga", 0.168, 0.6689, 0.0545], ["Ga", 0.3337, 0.0008, 0.0534], ["Ga", 0.1691, 0.1681, 0.0547], ["Ga", 0.3344, 0.4999, 0.054], ["Ga", 0.5019, 0.8352, 0.054], ["Ga", 0.5, 0.3337, 0.054], ["Ga", 0.668, 0.6667, 0.0537], ["Ga", 0.8341, 0.0001, 0.0554], ["Ga", 0.6652, 0.166, 0.0543], ["Ga", 0.8324, 0.4998, 0.0551], ["Ga", 0.9999, 0.8326, 0.054], ["Ga", 0.0015, 0.3331, 0.0552], ["N", 0.0, 0.5, 0.0676], ["N", 0.1667, 0.8333, 0.0676], ["N", 0.0, 0.0, 0.0676], ["N", 0.1667, 0.3333, 0.0676], ["N", 0.3333, 0.6667, 0.0676], ["N", 0.3333, 0.1667, 0.0676], ["N", 0.5, 0.5, 0.0676], ["N", 0.6667, 0.8333, 0.0676], ["N", 0.5, 0.0, 0.0676], ["N", 0.6667, 0.3333, 0.0676], ["N", 0.8333, 0.6667, 0.0676], ["N", 0.8333, 0.1667, 0.0676], ["Ga", 0.0, 0.5, 0.1085], ["Ga", 0.1667, 0.8333, 0.1085], ["Ga", 0.0, 0.0, 0.1085], ["Ga", 0.1667, 0.3333, 0.1085], ["Ga", 0.3333, 0.6667, 0.1085], ["Ga", 0.3333, 0.1667, 0.1085], ["Ga", 0.5, 0.5, 0.1085], ["Ga", 0.6667, 0.8333, 0.1085], ["Ga", 0.5, 0.0, 0.1085], ["Ga", 0.6667, 0.3333, 0.1085], ["Ga", 0.8333, 0.6667, 0.1085], ["Ga", 0.8333, 0.1667, 0.1085], ["N", 0.1667, 0.6667, 0.1219], ["N", 0.3333, 1.0, 0.1219], ["N", 0.1667, 0.1667, 0.1219], ["N", 0.3333, 0.5, 0.1219], ["N", 0.5, 0.8333, 0.1219], ["N", 0.5, 0.3333, 0.1219], ["N", 0.6667, 0.6667, 0.1219], ["N", 0.8333, 1.0, 0.1219], ["N", 0.6667, 0.1667, 0.1219], ["N", 0.8333, 0.5, 0.1219], ["N", 0.0, 0.8333, 0.1219], ["N", 1.0, 0.3333, 0.1219], ["Ga", 0.1667, 0.6667, 0.1628], ["Ga", 0.3333, 1.0, 0.1628], ["Ga", 0.1667, 0.1667, 0.1628], ["Ga", 0.3333, 0.5, 0.1628], ["Ga", 0.5, 0.8333, 0.1628], ["Ga", 0.5, 0.3333, 0.1628], ["Ga", 0.6667, 0.6667, 0.1628], ["Ga", 0.8333, 1.0, 0.1628], ["Ga", 0.6667, 0.1667, 0.1628], ["Ga", 0.8333, 0.5, 0.1628], ["Ga", 0.0, 0.8333, 0.1628], ["Ga", 1.0, 0.3333, 0.1628], ["N", 0.0, 0.5, 0.1762], ["N", 0.1667, 0.8333, 0.1762], ["N", 0.0, 0.0, 0.1762], ["N", 0.1667, 0.3333, 0.1762], ["N", 0.3333, 0.6667, 0.1762], ["N", 0.3333, 0.1667, 0.1762], ["N", 0.5, 0.5, 0.1762], ["N", 0.6667, 0.8333, 0.1762], ["N", 0.5, 0.0, 0.1762], ["N", 0.6667, 0.3333, 0.1762], ["N", 0.8333, 0.6667, 0.1762], ["N", 0.8333, 0.1667, 0.1762], ["Ga", 0.0, 0.5, 0.217], ["Ga", 0.1667, 0.8333, 0.217], ["Ga", 0.0, 0.0, 0.217], ["Ga", 0.1667, 0.3333, 0.217], ["Ga", 0.3333, 0.6667, 0.217], ["Ga", 0.3333, 0.1667, 0.217], ["Ga", 0.5, 0.5, 0.217], ["Ga", 0.6667, 0.8333, 0.217], ["Ga", 0.5, 0.0, 0.217], ["Ga", 0.6667, 0.3333, 0.217], ["Ga", 0.8333, 0.6667, 0.217], ["Ga", 0.8333, 0.1667, 0.217], ["N", 0.1667, 0.6667, 0.2304], ["N", 0.3333, 1.0, 0.2304], ["N", 0.1667, 0.1667, 0.2304], ["N", 0.3333, 0.5, 0.2304], ["N", 0.5, 0.8333, 0.2304], ["N", 0.5, 0.3333, 0.2304], ["N", 0.6667, 0.6667, 0.2304], ["N", 0.8333, 1.0, 0.2304], ["N", 0.6667, 0.1667, 0.2304], ["N", 0.8333, 0.5, 0.2304], ["N", 0.0, 0.8333, 0.2304], ["N", 1.0, 0.3333, 0.2304], ["H", 0.3333, 1.0, 0.2517], ["H", 0.1667, 0.1667, 0.2517], ["H", 0.3333, 0.5, 0.2517], ["H", 0.5, 0.8333, 0.2517], ["H", 0.6667, 0.6667, 0.2517], ["H", 0.6667, 0.1667, 0.2517], ["H", 0.8333, 0.5, 0.2517], ["H", 0.0, 0.8333, 0.2517], ["H", 1.0, 0.3333, 0.2517], ["Mg", 0.5292, 0.4153, 0.8243], ["O", 0.8931, 0.0636, 0.8385], ["O", 0.8709, 0.3819, 0.8581], ["O", 0.3488, 0.681, 0.9622], ["O", 0.5623, 0.6527, 0.6606], ["Si", 0.876, 0.0324, 0.9511], ["N", 0.5382, 0.2271, 0.7139], ["O", 0.6003, 0.7805, 0.7128], ["N", 0.4032, 0.6523, 0.7683], ["O", 0.549, 0.9939, 0.7108], ["Si", 0.5803, 0.7761, 0.895], ["Mg", 0.7133, 0.3956, 0.8689], ["Mg", 0.0263, 0.2324, 0.6477], ["O", 0.4911, 0.3284, 0.7873], ["O", 0.4091, 0.0726, 0.8098], ["N", 0.2052, 0.3272, 0.626], ["O", 0.8075, 0.3137, 0.7095], ["O", 0.7762, 0.7478, 0.7617], ["Mg", 0.5693, 0.5512, 0.8766], ["O", 0.6616, 0.1071, 0.8283], ["Mg", 0.1935, 0.1928, 0.9393], ["N", 0.8676, 0.8216, 0.8162], ["O", 0.3858, 0.3724, 0.861], ["O", 0.53, 0.8002, 0.9249], ["Si", 0.6117, 0.9007, 0.6931], ["O", 0.6564, 0.3258, 0.6212], ["O", 0.2565, 0.7679, 0.7398], ["Mg", 0.676, 0.161, 0.9464], ["O", 0.9871, 0.9555, 0.6234], ["O", 0.9861, 0.3746, 0.8032], ["Mg", 0.4321, 0.3273, 0.717], ["Si", 0.4846, 0.085, 0.6936], ["O", 0.9647, 0.2385, 0.7539], ["Si", 0.2784, 0.631, 0.7455], ["Si", 0.3805, 0.2966, 0.8925], ["N", 0.8553, 0.6241, 0.9566], ["Si", 0.1933, 0.2718, 0.6906], ["N", 0.5197, 0.828, 0.8161], ["O", 0.0373, 0.6773, 0.9146], ["Si", 0.8796, 0.0615, 0.7522], ["N", 0.1436, 0.0624, 0.8348], ["Mg", 0.0652, 0.537, 0.8339], ["O", 0.9862, 0.6655, 0.8356], ["O", 0.5554, 0.3854, 0.9], ["O", 0.1958, 0.6683, 0.8716], ["Mg", 0.002, 0.3635, 0.7188], ["Mg", 0.3209, 0.0237, 0.9379], ["Si", 0.9691, 0.9695, 0.8368], ["Mg", 0.6743, 0.1624, 0.7373], ["N", 0.5998, 0.1756, 0.6666], ["O", 0.7472, 0.8775, 0.9619], ["O", 0.8448, 0.6742, 0.6252], ["Mg", 0.0215, 0.3591, 0.9441], ["O", 0.409, 0.9833, 0.8576], ["Mg", 0.6682, 0.5547, 0.649], ["O", 0.1003, 0.3526, 0.8586], ["O", 0.1048, 0.1223, 0.6732], ["Mg", 0.3348, 0.7931, 0.7014], ["N", 0.4806, 0.841, 0.6679], ["Si", 0.0004, 0.7585, 0.9393], ["Mg", 0.1859, 0.2752, 0.8306], ["N", 0.15, 0.8369, 0.6284], ["Mg", 0.2501, 0.0238, 0.8656], ["N", 0.2863, 0.1278, 0.9014], ["Si", 0.4166, 0.6621, 0.8045], ["Si", 0.3517, 0.3422, 0.6401], ["O", 0.4963, 0.4652, 0.6237], ["Mg", 0.1976, 0.9895, 0.8014], ["Si", 0.518, 0.1092, 0.8368], ["O", 0.9245, 0.8481, 0.8641], ["O", 0.3024, 0.8047, 0.9196], ["O", 0.9369, 0.8473, 0.9265], ["O", 0.305, 0.6082, 0.7125], ["Mg", 0.8801, 0.2433, 0.8338], ["O", 0.1533, 0.5107, 0.9134], ["Mg", 0.687, 0.0473, 0.6443], ["Mg", 0.2717, 0.4802, 0.8779], ["Si", 0.5284, 0.1899, 0.6355], ["O", 0.493, 0.5027, 0.7344], ["N", 0.3685, 0.1863, 0.6314], ["Mg", 0.687, 0.9397, 0.839], ["Si", 0.0774, 0.3613, 0.7782], ["O", 0.5285, 0.533, 0.9594], ["Mg", 0.1888, 0.889, 0.7488], ["O", 0.1425, 0.848, 0.9588], ["N", 0.4874, 0.9849, 0.9569], ["Si", 0.4463, 0.1688, 0.779], ["N", 0.2897, 0.0824, 0.7635], ["Mg", 0.7168, 0.697, 0.9432], ["O", 0.3242, 0.9691, 0.6846], ["Mg", 0.3374, 0.8551, 0.6409], ["Si", 0.6835, 0.3223, 0.6918], ["Si", 0.9874, 0.8165, 0.6369], ["O", 0.3233, 0.3869, 0.9115], ["O", 0.9552, 0.0149, 0.7766], ["O", 0.8604, 0.3725, 0.9218], ["O", 0.7206, 0.0207, 0.7577], ["Si", 0.9027, 0.8401, 0.7811], ["O", 0.9294, 0.0242, 0.7243], ["Si", 0.8417, 0.4584, 0.9497], ["Mg", 0.1627, 0.1642, 0.7585], ["O", 0.9068, 0.0791, 0.9189], ["Mg", 0.4033, 0.4466, 0.7732], ["O", 0.4547, 0.6584, 0.8762], ["O", 0.9875, 0.8425, 0.6701], ["O", 0.0484, 0.8386, 0.7769], ["O", 0.5015, 0.0347, 0.6221], ["Mg", 0.5975, 0.6961, 0.7481], ["N", 0.3585, 0.3643, 0.676], ["O", 0.7604, 0.9971, 0.678], ["O", 0.6436, 0.8584, 0.6235], ["N", 0.3492, 0.1903, 0.9596], ["O", 0.9845, 0.4819, 0.966], ["O", 0.5726, 0.1423, 0.7703], ["O", 0.6749, 0.7045, 0.9035], ["Mg", 0.3658, 0.7813, 0.8473], ["O", 0.8578, 0.1768, 0.6254], ["O", 0.0833, 0.3295, 0.6864], ["N", 0.683, 0.3355, 0.9611], ["Mg", 0.5875, 0.9896, 0.7888], ["O", 0.7168, 0.5694, 0.8503], ["O", 0.1215, 0.4905, 0.7535], ["O", 0.7077, 0.4642, 0.6791], ["O", 0.4723, 0.5495, 0.8109], ["Mg", 0.5228, 0.3563, 0.9446], ["Mg", 0.8636, 0.9105, 0.8964], ["O", 0.3687, 0.6945, 0.6245], ["O", 0.8399, 0.1552, 0.9634], ["O", 0.5584, 0.2662, 0.8458], ["Mg", 0.1998, 0.0242, 0.6578], ["Mg", 0.9827, 0.3798, 0.8871], ["O", 0.2671, 0.6156, 0.8213], ["Si", 0.1724, 0.6658, 0.9046], ["Si", 0.5139, 0.7465, 0.6437], ["O", 0.0209, 0.0597, 0.9651], ["Mg", 0.9217, 0.9636, 0.6871], ["Si", 0.871, 0.7072, 0.8407], ["O", 0.1752, 0.3493, 0.9609], ["O", 0.2263, 0.2524, 0.7226], ["Mg", 0.4579, 0.5763, 0.6979], ["Mg", 0.3448, 0.5086, 0.9443], ["O", 0.6863, 0.9154, 0.8791], ["Si", 0.4205, 0.8241, 0.943], ["N", 0.1965, 0.3182, 0.7871]]}, "structure_after_r2scan": {"lattice_angstrom": [[9.567, 5.524, 0.0], [-9.567, 5.524, 0.0], [0.0, 0.0, 47.866]], "sites_fractional": [["Ga", 0.0006, 0.4988, 0.5798], ["Ga", 0.1595, 0.8335, 0.5889], ["Ga", 0.9971, 0.9947, 0.5861], ["Ga", 0.1715, 0.3308, 0.5883], ["Ga", 0.3359, 0.6648, 0.5857], ["Ga", 0.3298, 0.1638, 0.5891], ["Ga", 0.4948, 0.4919, 0.5858], ["Ga", 0.6642, 0.8362, 0.5864], ["Ga", 0.4976, 0.0013, 0.5832], ["Ga", 0.6631, 0.3297, 0.5837], ["Ga", 0.8301, 0.6658, 0.5856], ["Ga", 0.8349, 0.1662, 0.5878], ["N", 0.168, 0.6682, 0.5738], ["N", 0.3271, 0.9976, 0.5731], ["N", 0.1649, 0.1605, 0.573], ["N", 0.3334, 0.4996, 0.5723], ["N", 0.4979, 0.8342, 0.5718], ["N", 0.4951, 0.3277, 0.5716], ["N", 0.6619, 0.6649, 0.574], ["N", 0.8321, 0.999, 0.573], ["N", 0.6696, 0.1654, 0.5719], ["N", 0.8322, 0.4991, 0.5727], ["N", 0.9957, 0.8275, 0.5718], ["N", 0.0027, 0.3323, 0.5733], ["Ga", 0.169, 0.6696, 0.532], ["Ga", 0.3315, 0.0005, 0.5325], ["Ga", 0.1672, 0.1655, 0.5327], ["Ga", 0.3331, 0.4995, 0.5321], ["Ga", 0.5001, 0.8335, 0.5315], ["Ga", 0.4977, 0.3318, 0.5317], ["Ga", 0.6655, 0.6666, 0.5325], ["Ga", 0.8335, 0.9998, 0.5324], ["Ga", 0.6677, 0.1661, 0.5316], ["Ga", 0.832, 0.5003, 0.5311], ["Ga", 0.0002, 0.8333, 0.5319], ["Ga", 0.0007, 0.331, 0.5319], ["N", 0.0, 0.5, 0.5185], ["N", 0.1667, 0.8333, 0.5185], ["N", 0.0, 0.0, 0.5185], ["N", 0.1667, 0.3333, 0.5185], ["N", 0.3333, 0.6667, 0.5185], ["N", 0.3333, 0.1667, 0.5185], ["N", 0.5, 0.5, 0.5185], ["N", 0.6667, 0.8333, 0.5185], ["N", 0.5, 0.0, 0.5185], ["N", 0.6667, 0.3333, 0.5185], ["N", 0.8333, 0.6667, 0.5185], ["N", 0.8333, 0.1667, 0.5185], ["Ga", 0.0, 0.5, 0.4777], ["Ga", 0.1667, 0.8333, 0.4777], ["Ga", 0.0, 0.0, 0.4777], ["Ga", 0.1667, 0.3333, 0.4777], ["Ga", 0.3333, 0.6667, 0.4777], ["Ga", 0.3333, 0.1667, 0.4777], ["Ga", 0.5, 0.5, 0.4777], ["Ga", 0.6667, 0.8333, 0.4777], ["Ga", 0.5, 0.0, 0.4777], ["Ga", 0.6667, 0.3333, 0.4777], ["Ga", 0.8333, 0.6667, 0.4777], ["Ga", 0.8333, 0.1667, 0.4777], ["N", 0.1667, 0.6667, 0.4643], ["N", 0.3333, 1.0, 0.4643], ["N", 0.1667, 0.1667, 0.4643], ["N", 0.3333, 0.5, 0.4643], ["N", 0.5, 0.8333, 0.4643], ["N", 0.5, 0.3333, 0.4643], ["N", 0.6667, 0.6667, 0.4643], ["N", 0.8333, 1.0, 0.4643], ["N", 0.6667, 0.1667, 0.4643], ["N", 0.8333, 0.5, 0.4643], ["N", 0.0, 0.8333, 0.4643], ["N", 1.0, 0.3333, 0.4643], ["Ga", 0.1667, 0.6667, 0.4234], ["Ga", 0.3333, 1.0, 0.4234], ["Ga", 0.1667, 0.1667, 0.4234], ["Ga", 0.3333, 0.5, 0.4234], ["Ga", 0.5, 0.8333, 0.4234], ["Ga", 0.5, 0.3333, 0.4234], ["Ga", 0.6667, 0.6667, 0.4234], ["Ga", 0.8333, 1.0, 0.4234], ["Ga", 0.6667, 0.1667, 0.4234], ["Ga", 0.8333, 0.5, 0.4234], ["Ga", 0.0, 0.8333, 0.4234], ["Ga", 1.0, 0.3333, 0.4234], ["N", 0.0, 0.5, 0.41], ["N", 0.1667, 0.8333, 0.41], ["N", 0.0, 0.0, 0.41], ["N", 0.1667, 0.3333, 0.41], ["N", 0.3333, 0.6667, 0.41], ["N", 0.3333, 0.1667, 0.41], ["N", 0.5, 0.5, 0.41], ["N", 0.6667, 0.8333, 0.41], ["N", 0.5, 0.0, 0.41], ["N", 0.6667, 0.3333, 0.41], ["N", 0.8333, 0.6667, 0.41], ["N", 0.8333, 0.1667, 0.41], ["Ga", 0.0, 0.5, 0.3691], ["Ga", 0.1667, 0.8333, 0.3691], ["Ga", 0.0, 0.0, 0.3691], ["Ga", 0.1667, 0.3333, 0.3691], ["Ga", 0.3333, 0.6667, 0.3691], ["Ga", 0.3333, 0.1667, 0.3691], ["Ga", 0.5, 0.5, 0.3691], ["Ga", 0.6667, 0.8333, 0.3691], ["Ga", 0.5, 0.0, 0.3691], ["Ga", 0.6667, 0.3333, 0.3691], ["Ga", 0.8333, 0.6667, 0.3691], ["Ga", 0.8333, 0.1667, 0.3691], ["N", 0.1667, 0.6667, 0.3558], ["N", 0.3333, 1.0, 0.3558], ["N", 0.1667, 0.1667, 0.3558], ["N", 0.3333, 0.5, 0.3558], ["N", 0.5, 0.8333, 0.3558], ["N", 0.5, 0.3333, 0.3558], ["N", 0.6667, 0.6667, 0.3558], ["N", 0.8333, 1.0, 0.3558], ["N", 0.6667, 0.1667, 0.3558], ["N", 0.8333, 0.5, 0.3558], ["N", 0.0, 0.8333, 0.3558], ["N", 1.0, 0.3333, 0.3558], ["H", 0.3333, 1.0, 0.3345], ["H", 0.1667, 0.1667, 0.3345], ["H", 0.3333, 0.5, 0.3345], ["H", 0.5, 0.8333, 0.3345], ["H", 0.6667, 0.6667, 0.3345], ["H", 0.6667, 0.1667, 0.3345], ["H", 0.8333, 0.5, 0.3345], ["H", 0.0, 0.8333, 0.3345], ["H", 1.0, 0.3333, 0.3345], ["Ga", 0.0014, 0.5007, 0.004], ["Ga", 0.1645, 0.839, 0.9984], ["Ga", 0.0067, 0.0082, 0.002], ["Ga", 0.1683, 0.3326, 0.9998], ["Ga", 0.3382, 0.6716, 0.0005], ["Ga", 0.3368, 0.1728, 0.9975], ["Ga", 0.5046, 0.5038, 0.999], ["Ga", 0.6764, 0.8406, 0.0009], ["Ga", 0.4946, 0.9992, 0.9974], ["Ga", 0.6647, 0.333, 0.0008], ["Ga", 0.8369, 0.659, 0.9988], ["Ga", 0.8333, 0.1685, 0.0034], ["N", 0.1705, 0.6732, 0.0124], ["N", 0.3313, 0.0, 0.0127], ["N", 0.1718, 0.1716, 0.0146], ["N", 0.3362, 0.5035, 0.0125], ["N", 0.5061, 0.8375, 0.0126], ["N", 0.5027, 0.3393, 0.0139], ["N", 0.6735, 0.6703, 0.0121], ["N", 0.8377, 0.0044, 0.0153], ["N", 0.6624, 0.1632, 0.0134], ["N", 0.8336, 0.4986, 0.0154], ["N", 0.9971, 0.8333, 0.0125], ["N", 0.0029, 0.3336, 0.0146], ["Ga", 0.1681, 0.6691, 0.0541], ["Ga", 0.3332, 0.0006, 0.0533], ["Ga", 0.1685, 0.1679, 0.0544], ["Ga", 0.334, 0.5, 0.0537], ["Ga", 0.5013, 0.835, 0.0538], ["Ga", 0.4996, 0.3337, 0.054], ["Ga", 0.6677, 0.6665, 0.0536], ["Ga", 0.834, 0.0002, 0.0552], ["Ga", 0.6648, 0.1658, 0.0542], ["Ga", 0.8322, 0.4997, 0.0551], ["Ga", 0.9995, 0.8328, 0.0538], ["Ga", 0.0011, 0.3329, 0.055], ["N", 0.0, 0.5, 0.0676], ["N", 0.1667, 0.8333, 0.0676], ["N", 0.0, 0.0, 0.0676], ["N", 0.1667, 0.3333, 0.0676], ["N", 0.3333, 0.6667, 0.0676], ["N", 0.3333, 0.1667, 0.0676], ["N", 0.5, 0.5, 0.0676], ["N", 0.6667, 0.8333, 0.0676], ["N", 0.5, 0.0, 0.0676], ["N", 0.6667, 0.3333, 0.0676], ["N", 0.8333, 0.6667, 0.0676], ["N", 0.8333, 0.1667, 0.0676], ["Ga", 0.0, 0.5, 0.1085], ["Ga", 0.1667, 0.8333, 0.1085], ["Ga", 0.0, 0.0, 0.1085], ["Ga", 0.1667, 0.3333, 0.1085], ["Ga", 0.3333, 0.6667, 0.1085], ["Ga", 0.3333, 0.1667, 0.1085], ["Ga", 0.5, 0.5, 0.1085], ["Ga", 0.6667, 0.8333, 0.1085], ["Ga", 0.5, 0.0, 0.1085], ["Ga", 0.6667, 0.3333, 0.1085], ["Ga", 0.8333, 0.6667, 0.1085], ["Ga", 0.8333, 0.1667, 0.1085], ["N", 0.1667, 0.6667, 0.1219], ["N", 0.3333, 1.0, 0.1219], ["N", 0.1667, 0.1667, 0.1219], ["N", 0.3333, 0.5, 0.1219], ["N", 0.5, 0.8333, 0.1219], ["N", 0.5, 0.3333, 0.1219], ["N", 0.6667, 0.6667, 0.1219], ["N", 0.8333, 1.0, 0.1219], ["N", 0.6667, 0.1667, 0.1219], ["N", 0.8333, 0.5, 0.1219], ["N", 0.0, 0.8333, 0.1219], ["N", 1.0, 0.3333, 0.1219], ["Ga", 0.1667, 0.6667, 0.1628], ["Ga", 0.3333, 1.0, 0.1628], ["Ga", 0.1667, 0.1667, 0.1628], ["Ga", 0.3333, 0.5, 0.1628], ["Ga", 0.5, 0.8333, 0.1628], ["Ga", 0.5, 0.3333, 0.1628], ["Ga", 0.6667, 0.6667, 0.1628], ["Ga", 0.8333, 1.0, 0.1628], ["Ga", 0.6667, 0.1667, 0.1628], ["Ga", 0.8333, 0.5, 0.1628], ["Ga", 0.0, 0.8333, 0.1628], ["Ga", 1.0, 0.3333, 0.1628], ["N", 0.0, 0.5, 0.1762], ["N", 0.1667, 0.8333, 0.1762], ["N", 0.0, 0.0, 0.1762], ["N", 0.1667, 0.3333, 0.1762], ["N", 0.3333, 0.6667, 0.1762], ["N", 0.3333, 0.1667, 0.1762], ["N", 0.5, 0.5, 0.1762], ["N", 0.6667, 0.8333, 0.1762], ["N", 0.5, 0.0, 0.1762], ["N", 0.6667, 0.3333, 0.1762], ["N", 0.8333, 0.6667, 0.1762], ["N", 0.8333, 0.1667, 0.1762], ["Ga", 0.0, 0.5, 0.217], ["Ga", 0.1667, 0.8333, 0.217], ["Ga", 0.0, 0.0, 0.217], ["Ga", 0.1667, 0.3333, 0.217], ["Ga", 0.3333, 0.6667, 0.217], ["Ga", 0.3333, 0.1667, 0.217], ["Ga", 0.5, 0.5, 0.217], ["Ga", 0.6667, 0.8333, 0.217], ["Ga", 0.5, 0.0, 0.217], ["Ga", 0.6667, 0.3333, 0.217], ["Ga", 0.8333, 0.6667, 0.217], ["Ga", 0.8333, 0.1667, 0.217], ["N", 0.1667, 0.6667, 0.2304], ["N", 0.3333, 1.0, 0.2304], ["N", 0.1667, 0.1667, 0.2304], ["N", 0.3333, 0.5, 0.2304], ["N", 0.5, 0.8333, 0.2304], ["N", 0.5, 0.3333, 0.2304], ["N", 0.6667, 0.6667, 0.2304], ["N", 0.8333, 1.0, 0.2304], ["N", 0.6667, 0.1667, 0.2304], ["N", 0.8333, 0.5, 0.2304], ["N", 0.0, 0.8333, 0.2304], ["N", 1.0, 0.3333, 0.2304], ["H", 0.3333, 1.0, 0.2517], ["H", 0.1667, 0.1667, 0.2517], ["H", 0.3333, 0.5, 0.2517], ["H", 0.5, 0.8333, 0.2517], ["H", 0.6667, 0.6667, 0.2517], ["H", 0.6667, 0.1667, 0.2517], ["H", 0.8333, 0.5, 0.2517], ["H", 0.0, 0.8333, 0.2517], ["H", 1.0, 0.3333, 0.2517], ["Mg", 0.4681, 0.3798, 0.8244], ["O", 0.8816, 0.0659, 0.8375], ["O", 0.8469, 0.3721, 0.8574], ["O", 0.3602, 0.6849, 0.961], ["O", 0.5481, 0.6456, 0.6608], ["Si", 0.8627, 0.0265, 0.951], ["N", 0.5172, 0.2175, 0.7134], ["O", 0.5775, 0.7684, 0.7131], ["N", 0.3665, 0.6344, 0.7677], ["O", 0.5239, 0.981, 0.711], ["Si", 0.5673, 0.7726, 0.894], ["Mg", 0.6874, 0.3847, 0.8672], ["Mg", 0.0136, 0.2217, 0.6473], ["O", 0.4468, 0.3022, 0.7866], ["O", 0.3786, 0.0511, 0.809], ["N", 0.1932, 0.319, 0.6257], ["O", 0.7856, 0.3041, 0.7096], ["O", 0.7356, 0.7311, 0.7645], ["Mg", 0.5544, 0.5426, 0.8786], ["O", 0.6321, 0.0894, 0.8268], ["Mg", 0.1854, 0.1902, 0.9392], ["N", 0.8321, 0.8127, 0.819], ["O", 0.3752, 0.3674, 0.8631], ["O", 0.5361, 0.8351, 0.9215], ["Si", 0.5923, 0.8912, 0.694], ["O", 0.6476, 0.3178, 0.6213], ["O", 0.2175, 0.7462, 0.7388], ["Mg", 0.6697, 0.1605, 0.9452], ["O", 0.979, 0.9516, 0.6234], ["O", 0.9555, 0.3583, 0.8026], ["Mg", 0.412, 0.3179, 0.7172], ["Si", 0.4659, 0.0759, 0.6933], ["O", 0.9193, 0.2197, 0.7534], ["Si", 0.2445, 0.6124, 0.7446], ["Si", 0.3671, 0.286, 0.8934], ["N", 0.8484, 0.6207, 0.9577], ["Si", 0.1757, 0.2626, 0.6904], ["N", 0.4918, 0.8095, 0.8152], ["O", 0.0258, 0.6726, 0.9157], ["Si", 0.8468, 0.043, 0.7528], ["N", 0.1233, 0.0556, 0.8344], ["Mg", 0.0355, 0.5259, 0.8326], ["O", 0.967, 0.6627, 0.8343], ["O", 0.5414, 0.3728, 0.9012], ["O", 0.1748, 0.6681, 0.8718], ["Mg", 0.9757, 0.3479, 0.7177], ["Mg", 0.3096, 0.0201, 0.9376], ["Si", 0.9501, 0.9636, 0.8378], ["Mg", 0.6532, 0.1539, 0.7379], ["N", 0.5857, 0.1669, 0.6668], ["O", 0.7361, 0.8722, 0.9625], ["O", 0.8334, 0.6697, 0.625], ["Mg", 0.0165, 0.36, 0.9431], ["O", 0.3839, 0.9716, 0.8573], ["Mg", 0.6572, 0.5528, 0.6496], ["O", 0.0827, 0.3479, 0.8588], ["O", 0.0879, 0.1124, 0.6732], ["Mg", 0.3158, 0.7857, 0.7022], ["N", 0.4675, 0.834, 0.6679], ["Si", 0.9901, 0.7552, 0.94], ["Mg", 0.1196, 0.247, 0.8276], ["N", 0.138, 0.8306, 0.6285], ["Mg", 0.2253, 0.0129, 0.8658], ["N", 0.2706, 0.1171, 0.9019], ["Si", 0.3813, 0.6442, 0.8039], ["Si", 0.3398, 0.3361, 0.6402], ["O", 0.4857, 0.4593, 0.6239], ["Mg", 0.1658, 0.969, 0.8019], ["Si", 0.4901, 0.0934, 0.8357], ["O", 0.9194, 0.8464, 0.8652], ["O", 0.2903, 0.7995, 0.9204], ["O", 0.9219, 0.84, 0.9273], ["O", 0.2803, 0.5962, 0.7118], ["Mg", 0.837, 0.2277, 0.8323], ["O", 0.1422, 0.5076, 0.9134], ["Mg", 0.6747, 0.0417, 0.6454], ["Mg", 0.2579, 0.4625, 0.877], ["Si", 0.5181, 0.1836, 0.6357], ["O", 0.4665, 0.491, 0.7344], ["N", 0.3588, 0.1813, 0.6312], ["Mg", 0.6728, 0.9135, 0.8347], ["Si", 0.0402, 0.3409, 0.7765], ["O", 0.5217, 0.5284, 0.9597], ["Mg", 0.1415, 0.8571, 0.7501], ["O", 0.1324, 0.8477, 0.9592], ["N", 0.4783, 0.986, 0.9573], ["Si", 0.4094, 0.1449, 0.778], ["N", 0.2522, 0.0532, 0.7629], ["Mg", 0.7086, 0.6923, 0.944], ["O", 0.3086, 0.961, 0.6825], ["Mg", 0.3244, 0.8513, 0.6421], ["Si", 0.6635, 0.3133, 0.6918], ["Si", 0.9757, 0.811, 0.6371], ["O", 0.3082, 0.3746, 0.9127], ["O", 0.9125, 0.9975, 0.779], ["O", 0.8503, 0.3677, 0.9222], ["O", 0.685, 0.9964, 0.756], ["Si", 0.8631, 0.825, 0.7835], ["O", 0.9191, 0.0128, 0.7269], ["Si", 0.8346, 0.4554, 0.95], ["Mg", 0.1278, 0.1384, 0.7565], ["O", 0.8827, 0.0663, 0.9186], ["Mg", 0.3642, 0.4258, 0.7723], ["O", 0.4338, 0.647, 0.8785], ["O", 0.9692, 0.8338, 0.6701], ["O", 0.006, 0.8199, 0.7787], ["O", 0.4909, 0.0283, 0.6222], ["Mg", 0.5621, 0.6823, 0.7491], ["N", 0.3409, 0.356, 0.6759], ["O", 0.744, 0.9902, 0.68], ["O", 0.6343, 0.853, 0.6241], ["N", 0.3412, 0.188, 0.9598], ["O", 0.9771, 0.4775, 0.9661], ["O", 0.54, 0.1248, 0.7693], ["O", 0.654, 0.6973, 0.9057], ["Mg", 0.3384, 0.7729, 0.8461], ["O", 0.8448, 0.1688, 0.6256], ["O", 0.063, 0.3166, 0.6859], ["N", 0.6765, 0.3329, 0.9617], ["Mg", 0.5496, 0.9678, 0.7874], ["O", 0.7058, 0.568, 0.854], ["O", 0.0877, 0.4702, 0.7518], ["O", 0.6895, 0.4548, 0.6787], ["O", 0.4277, 0.5248, 0.8107], ["Mg", 0.5156, 0.3515, 0.9448], ["Mg", 0.8468, 0.8998, 0.8967], ["O", 0.359, 0.6896, 0.6242], ["O", 0.8306, 0.1512, 0.9635], ["O", 0.5306, 0.2512, 0.8445], ["Mg", 0.1877, 0.0198, 0.6575], ["Mg", 0.9665, 0.3782, 0.8858], ["O", 0.2339, 0.6073, 0.8202], ["Si", 0.1608, 0.6623, 0.9048], ["Si", 0.5018, 0.7408, 0.6439], ["O", 0.0103, 0.0572, 0.9646], ["Mg", 0.9062, 0.9562, 0.6886], ["Si", 0.8527, 0.7021, 0.8424], ["O", 0.1677, 0.3496, 0.9612], ["O", 0.2062, 0.2417, 0.7223], ["Mg", 0.4369, 0.5659, 0.6979], ["Mg", 0.3385, 0.5039, 0.9439], ["O", 0.6782, 0.8947, 0.8748], ["Si", 0.4183, 0.8291, 0.9421], ["N", 0.1564, 0.294, 0.7847]]}, "definitions": "The barrier for holes is the channel's valence edge less the insulator's, and that for electrons is the insulator's conduction edge less the channel's. By our own rule, the glass's valence edge passes over one filled level for every 20 anions, which in oxides usually puts it 0.2 to 0.7 eV under the highest, and with nitrogen can put it further. Its conduction edge passes over up to as many empty levels that are spread over fewer than ten atoms.", "run_times": ["r²SCAN and HSE06 on the channel's crystal (4 atoms): 11 s on 16 vCPUs (Intel Xeon).", "melt, quench and vibrations of the glass with PET-MAD, 6 runs (125 atoms): 2,626 to 3,524 s each on 4 vCPUs (AMD EPYC).", "r²SCAN relaxation of the glass in the DFT code, 6 runs (125 atoms): 134 to 455 s each on 16 vCPUs (AMD EPYC, Intel Xeon).", "levels of the glass in the DFT code, once with HSE06 and twice with dielectric-dependent PBE0, 6 runs (125 atoms): 234 to 472 s each on 16 vCPUs (AMD EPYC, Intel Xeon).", "melt and quench of the insulator on the channel with PET-MAD, 10 runs (312 atoms): 884 to 1,759 s each on 16 vCPUs (AMD EPYC, Intel Xeon).", "r²SCAN relaxation of the stack in the DFT code, 10 runs (402 atoms): 502 to 1,183 s each on 16 vCPUs (AMD EPYC, Intel Xeon)."]}